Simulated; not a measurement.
{"formula": "Cs3K2NpO6", "space_group": "C2/m", "property": "spin–orbit splittings at the band edges", "method": {"name": "r²SCAN with spin–orbit coupling", "program": "dft", "known_error": "In our tests on 11 semiconductors with no atom heavier than tellurium, r²SCAN's split-off energies were typically 5% under the measured ones (in Carrier and Wei, arXiv:cond-mat/0403409), while its gaps are usually too narrow, and its spin splittings have had only one test against measurement (Sakano et al., arXiv:1205.3005)."}, "notes": ["The bands, and so the gap, were made self-consistent with spin–orbit coupling, with no atom moved.", "The crystal has an inversion, which with time reversal keeps every level twofold, so no band's spins are split.", "Coordinates of k are in the reciprocal axes of the conventional cell.", "The remaining notes are on the crystal's structure and ground state.", "Where empty 5f levels set the gap, that in r²SCAN can be far narrower than a hybrid functional's, and we haven't tested it against measurement.", "With spin–orbit coupling a gap in r²SCAN is usually too narrow, so it needn't be nearer the real one than the gap without."], "values": {"r²SCAN_gap_without_the_coupling_eV": 1.57, "r²SCAN_gap_with_the_coupling_eV": 1.24, "valence_top_at": "zone-boundary point k = (0, 1, 0)", "conduction_bottom_at": "zone-boundary point k = (0, 1, 0.5)", "valence_spin_splitting_meV": 0, "valence_spin_splitting_coefficient_α_eV_Å": 0, "conduction_spin_splitting_meV": 0, "conduction_spin_splitting_coefficient_α_eV_Å": 0}, "structure": {"cell": {"a": 6.655, "b": 11.506, "c": 6.906, "beta": 107.85}, "sites": [["Cs", "2a", 0, 0, 0], ["Cs", "4g", 0, 0.3268, 0], ["K", "4h", 0, 0.1661, 0.5], ["Np", "2d", 0, 0.5, 0.5], ["O", "4i", 0.313, 0, 0.6868], ["O", "8j", 0.1843, 0.3754, 0.6756]], "relaxed_in": "r²SCAN", "starting_structure": "a calculated one from the Alexandria database"}, "ground_state": {"method": "r²SCAN", "program": "dft", "energy_above_hull_meV_per_atom": 7, "magnetic_order": "none"}, "notes_on_the_results": {"notes": ["Without the coupling, the valence edge at the zone-boundary point k = (0.5, 0.5, −0.5) has three levels within 317 meV. With it, the second pair of levels there lies 214 meV lower than the first, and the third 575 meV lower. The closest fit to one threefold level has a split-off energy of 413 meV. That doesn't count as a value, since levels so far apart may be unrelated, and fit by chance.", "Without the coupling, the conduction edge isn't a threefold level that lies clear of the other bands, so it gets no split-off energy."]}, "run_times": {"this_property": ["r²SCAN+SOC single point with band energies (12 atoms, 36 k-points, with a search for the band edges over many further k-points): 5.9 min on 16 vCPUs (Intel Xeon)."]}}